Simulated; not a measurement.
{"formula": "Sr2Bi2O5", "space_group": "Pnma", "property": "relaxed structure and formation energy", "method": {"name": "r²SCAN", "program": "dft", "known_error": "On oxides and halides in our tests, it missed measured formation enthalpies by 0.07 eV per atom and volumes by 1% on average. Its competing phases and elements may have used one too. Put on one zero, their energies agreed within 0.13 meV per atom in nine of ten, but about one magnetic run in fifty ended in another state."}, "notes": ["A learned potential took the relaxation's first steps, and DFT finished it. No distortion of lower symmetry was looked for, except any that an order of spins or orbitals brings, so the crystal may be unstable against one.", "The values with spin–orbit coupling rest on a further run, with no atom moved. All the others leave it out. In our tests on four compounds of Pb, formation energies lay 0.12 eV per atom below measured enthalpies on average without the coupling, and 0.03 below with it.", "The hull is built from a list of measured and predicted phases of these elements, in the same method. Most of those were relaxed by a learned potential and then loosely by DFT, which in a few left the potential's cell as it was.", "Without spin–orbit coupling, which lowers free atoms of Tl, Pb, Bi and Po, the cohesive energy is too high.", "A label such as Sr1 counts that element's sites, in the structure's order.", "The formation energy is relative to fcc Sr (ferromagnetic in r²SCAN, unlike the real metal; the moments lower that metal by about 8 meV per Sr atom), rhombohedral Bi and O₂ molecules."], "values": {"formation_energy_eV_per_atom": -2.13, "energy_above_hull_meV_per_atom": 0, "cohesive_energy_eV_per_atom": 4.61, "band_gap_eV": 2.67, "gap_is_direct": false, "least_direct_gap_eV": 2.72, "density_g_per_cm3": 6.55, "volume_Å3_per_atom": 18.96, "magnetic_order": "none", "formation_energy_with_spin_orbit_eV_per_atom": -2.054, "band_gap_with_spin_orbit_eV": 2.61, "least_direct_gap_with_spin_orbit_eV": 2.66, "dimensions_of_bonding": 3, "is_polar": false, "nearest_neighbours_Å": {"Bi–O": 2.05, "Sr–O": 2.51}, "neighbours": {"Sr1": "6 O (2 at 2.51, 2 at 2.52 and 2 at 2.57 Å) [distorted SrO₆ trigonal prism]", "Sr2": "7 O at 2.57 to 2.76 Å", "Bi1 and Bi2": "3 O at 2.05 to 2.13 Å [BiO₃ trigonal pyramid]", "O1": "2 Bi at 2.12 and 2.13 Å (137° apart) and 1 Sr at 2.76 Å", "O2 and O3": "1 Bi at 2.05 Å and 3 Sr at 2.51 to 2.65 Å"}, "shortest_distances_of_other_pairs_Å": {"Sr–Bi": 3.52, "Bi–Bi": 3.58, "Sr–Sr": 3.81}, "lowest_mixture_of_other_formulas": [{"formula": "SrBi2O4", "space_group": "C2/m", "share_of_atoms": 0.778, "formation_energy_eV_per_atom": -1.855, "structure_is_from": "the Materials Project"}, {"formula": "SrO", "space_group": "Fm-3m", "share_of_atoms": 0.222, "formation_energy_eV_per_atom": -2.976, "structure_is_from": "the Materials Project"}], "energy_above_that_mixture_meV_per_atom": -26}, "measured": ["Measured on Sr2Bi2O5 (phase not stated): density 6.628 g/cm³ (from XRD lattice parameters)."], "structure": {"cell": {"a": 14.389, "b": 6.184, "c": 7.671}, "sites": [["Sr", "4c", 0.0533, 0.25, 0.1233], ["Sr", "4c", 0.0661, 0.25, 0.6267], ["Bi", "4c", 0.3089, 0.25, 0.3691], ["Bi", "4c", 0.3162, 0.25, 0.8837], ["O", "4c", 0.2582, 0.25, 0.6283], ["O", "8d", 0.0863, 0.5102, 0.3674], ["O", "8d", 0.0928, 0.511, 0.8821]], "relaxed_in": "r²SCAN", "before_relaxation": {"source": "a calculated one from the Materials Project", "space_group": "Pnma", "cell": {"a": 14.326, "b": 6.208, "c": 7.675}, "sites": [["Sr", "4c", 0.0527, 0.25, 0.123], ["Sr", "4c", 0.0654, 0.25, 0.6266], ["Bi", "4c", 0.3068, 0.25, 0.3675], ["Bi", "4c", 0.314, 0.25, 0.884], ["O", "4c", 0.2551, 0.25, 0.6278], ["O", "8d", 0.0874, 0.5091, 0.3671], ["O", "8d", 0.0938, 0.5101, 0.882]]}}, "notes_on_the_results": {"notes": ["Through its 6 O, Sr1 shares edges with 6 Sr and 1 Bi, and corners with 4 Bi. Through its 7 O, Sr2 shares edges with 6 Sr and 1 Bi, and corners with 6 Bi. Through its 3 O, each Bi shares an edge with 1 Sr, and corners with 5 Sr and 1 Bi (Bi–O–Bi 137°).", "Only estimates put some other structures of this formula higher, so one may still be lower. They rest partly on a stored DFT result in the DFT code's r²SCAN+rVV10, shifted by a fit to the scale of the DFT code's r²SCAN, and partly on a structure that a learned potential relaxed, and DFT didn't. The nearest are in space groups P2_1/m and P2_1/c, and are estimated to lie about 10 and 20 meV per atom higher.", "The relaxed crystal is itself among the listed phases, one from the Materials Project, and the Materials Project or the COD lists a sample in its space group.", "No moments survive from a start with parallel spins.", "The band gap is indirect, from Γ to a point near k = (0, 0.27, 0). At their nearest, the two edges' k-points lie 0.28 Å⁻¹ apart. The least direct gap lies at a point near k = (0, 0.2, 0). Here k is in the reciprocal axes of the conventional cell.", "Without spin–orbit coupling, a wide gap in r²SCAN of an oxide of Bi is typically within about 10% of the measured edge of absorption."]}, "run_times": {"relaxation_and_ground_state": ["The learned potential PET-MAD, first guess at the structure, which DFT may not use (36 atoms): 17 s on 4 vCPUs (Intel Xeon).", "r²SCAN single point, 2 runs (36 atoms): 14 s (60 k-points) and 16 s (18 k-points, spin-polarised) on 16 vCPUs (AMD EPYC).", "r²SCAN single point (36 atoms, 12 k-points): 20 s on 4 vCPUs (AMD EPYC).", "r²SCAN relaxation (36 atoms, 18 k-points, 5 steps): 14 s on 16 vCPUs (AMD EPYC).", "r²SCAN single point with band energies, 3 runs (36 atoms, 18 k-points): from 8 s (bands at 7 k-points) to 15 s (bands at 36 k-points) on 16 vCPUs (AMD EPYC), summing to 36 s.", "r²SCAN+SOC single point with band energies (36 atoms, 12 k-points, bands at 13 k-points): 40 s on 16 vCPUs (Intel Xeon).", "Together these used 34 vCPU-minutes."]}}